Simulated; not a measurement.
{"formula": "Mg2ZnSi2", "space_group": "P-1", "property": "plasma frequency and Fermi velocity", "method": {"name": "r²SCAN", "program": "The DFT code and BoltzTraP2 26.3.1", "known_error": "In our tests on 28 metals, its plasma frequencies missed the measured ones by 13% in the median and were mostly too high, most of all in the magnets Fe and FeSn, at 1.7 and 2.6 times the measured."}, "notes": ["BoltzTraP2 interpolated the bands from 1764 irreducible k-points. The sums over the Fermi surface are at 300 K, without spin–orbit coupling. The plasma frequency is Drude's, unscreened. All electrons are taken to have one mean free path λ, which isn't calculated. Correlations that make electrons heavier are left out."], "structure": {"cell": {"a": 4.227, "b": 5.501, "c": 8.215, "alpha": 87.37, "beta": 80.41, "gamma": 71.1}, "sites": [["Mg", "2i", 0.135, 0.2025, 0.088], ["Mg", "2i", 0.2961, 0.1689, 0.6962], ["Zn", "2i", 0.3827, 0.4279, 0.3728], ["Si", "2i", 0.0321, 0.8109, 0.578], ["Si", "2i", 0.3494, 0.6589, 0.1075]], "relaxed_in": "r²SCAN", "starting_structure": "a calculated one from the Alexandria database"}, "values": {"plasma_frequency_eV": 3.24, "rms_fermi_velocity_1e5_m_per_s": 6.41, "resistivity_times_mean_free_path_1e-16_ohm_m2": 32.6, "lowest_plasma_frequency_eV": 2.55, "highest_plasma_frequency_eV": 3.96, "resistivity_times_mean_free_path_along_best_axis_1e-16_ohm_m2": 24.1, "resistivity_times_mean_free_path_along_worst_axis_1e-16_ohm_m2": 47.4}, "ground_state": {"method": "r²SCAN", "program": "dft", "energy_above_hull_meV_per_atom": 111, "magnetic_order": "none"}, "notes_on_the_results": {"notes": ["The plasma frequency is 3.96 eV at 17° from the normal to the ac plane, 3.05 at 16° from a and 2.55 at 18° from c, with a root mean square of 3.24. On their own k-mesh, these sums have 0.17 states per eV and atom at the Fermi level.", "The resistivity times λ is 24.1 × 10⁻¹⁶ Ω m² at 16° from the normal to the ac plane, 33.8 at 7° from a and 47.4 at 15° from the normal to the ab plane, with a harmonic mean of 32.6."]}, "run_times": {"this_property": ["r²SCAN single point with band energies, 5 runs (10 atoms, 252 k-points): from 7 s (bands at 221 k-points) to 25 s (bands at 1,764 k-points) on 16 vCPUs, summing to 72 s.", "BoltzTraP2, band interpolation and Boltzmann transport, 3 runs (10 atoms, 5 bands): from 5 s (221 irreducible k-points) to 17 s (1,764 irreducible k-points) on 4 vCPUs (AMD EPYC), summing to 29 s.", "Together these used 21 vCPU-minutes."]}}